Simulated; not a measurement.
{"formula": "LiN3", "space_group": "C2/m", "property": "point defect", "of": {"defect": "Li vacancy"}, "method": {"name": "r²SCAN supercell at one k-point, searched from several starting structures in PBEsol, corrected for its size, and set against HSE06's band edges", "program": "VASP 6.6.1, with our DFT code for the band edges and the permittivity, and pydefect 0.10.1 for the correction"}, "notes": ["Charges from +3 to −1 were calculated, in a supercell of 72 atoms whose images lie 9.7 Å apart. There, at one mean-value k-point, away from Γ, VASP relaxed 16 defect structures with PBEsol, and then, with r²SCAN, the best at each charge that the defect held. A relaxation stops, often at its first step in the second functional, once it is predicted to gain under 4 meV more in the first or 8 meV in the second, and that gain is counted. One that runs out of steps may have up to 50 meV left. The size correction (after Kumagai and Oba) uses a static permittivity of 6.6 to 13.4 by axis.", "The remaining notes are on the crystal's structure and ground state.", "r²SCAN makes azides too stable beside N₂. So an azide can seem stable though the real one would release energy by giving off N₂.", "The gap in r²SCAN is typically 20 to 30% too narrow, by our tests."], "caution": "Some of these results are doubtful; see the notes after them.", "structure": {"cell": {"a": 5.541, "b": 3.296, "c": 4.849, "beta": 105.03}, "sites": [["Li", "2a", 0, 0, 0], ["N", "2d", 0, 0.5, 0.5], ["N", "4i", 0.3849, 0, 0.2605]], "relaxed_in": "r²SCAN", "starting_structure": "a calculated one from the Materials Project"}, "values": {"host_band_gap_eV": 5.02, "stable_charges": [1, -1], "transition_levels": [{"charges": "+1/-1", "above_valence_band_eV": 2.76, "below_conduction_band_eV": 2.26}], "formation_energy_with_fermi_level_at_valence_band_top_eV": {"+1": -1.32, "0": 1.97, "-1": 4.2}, "formation_energy_with_fermi_level_in_mid_gap_eV": 1.19, "growth_for_these_energies": {"chemical_potentials_from_elements_at_0_K_eV": {"Li": -0.84}, "in_equilibrium_with": ["the phases into which the crystal would decompose, in its place", "solid LiN₂ from our own calculations"]}}, "ground_state": {"method": "r²SCAN", "program": "our DFT code", "energy_above_hull_meV_per_atom": 52, "magnetic_order": "none"}, "notes_on_the_results": {"notes": ["Aligned by the mean electrostatic potential, HSE06's valence-band top lies 0.47 eV below r²SCAN's, and its conduction-band bottom 0.37 eV above r²SCAN's, whose gap is 4.17 eV with the supercell's settings. Unless it is said below, a deep level stays put while those edges move, so its depth changes by that edge's shift.", "The level (+1/−1) takes more than one electron at once (negative U), and there the charge 0 lies 0.53 eV higher.", "At a charge of +1, one N atom nearby moves 1.4 Å towards the site, and then has 1 N at 1.10 Å, while one other N atom moves 1.4 Å towards the site. At a charge of −1, its 6 nearest N (at first 2.18 to 2.27 Å away) move about 0.15 Å outwards.", "By these energies the crystal can't form from N₂ at 1000 K and 1 bar (−1.03 eV for N), so, of the growths that its competing phases allow, the one that needs the least of that gas is taken, whether or not it is the best. These energies put the crystal 48 meV per atom above its competing phases of other formulas, so it is taken as level with them, which narrows the chemical potentials' range or fixes them.", "With the Fermi level less than 1.32 eV above the valence-band top, or less than 0.82 eV below the conduction-band bottom, its energy is below zero, so it would form until it had pushed the Fermi level back.", "Only the nearest neighbours are listed, so longer bonds may be left out. HSE06 often makes so wide a gap too narrow, by a few tenths of an eV or, in the widest, by over 2 eV, so levels may lie further from one edge or both than is given, and one just inside the true gap may be missed. The edges' error also passes into the formation energies of charged states, and of those with a shallow or localised carrier."], "on_the_method": {"known_error": "This sort of defect wasn't checked systematically, but donors' levels deeper than 0.1 eV were 0.4 eV from measured ones on average, and anion vacancies' 0.6 eV; formation energies were 0.5 eV off for Schottky and Frenkel pairs, nearly all in halides, and a like calculation of neutral oxygen vacancies was 0.8 eV off."}}, "run_times": {"this_property": ["Our DFT code, r²SCAN single point (4 atoms, 196 k-points): 6 s on 4 vCPUs (Intel Xeon).", "Our DFT code, HSE06 single point with band energies (4 atoms, 147 k-points, bands at 6 k-points): 8 s on 16 vCPUs (Intel Xeon).", "Our DFT code, r²SCAN single point with band energies (4 atoms, 405 k-points, bands at 4 k-points): 9 s on 4 vCPUs (Intel Xeon).", "Our DFT code, r²SCAN DFPT Γ-point phonons, permittivity and Born charges with their ground state (4 atoms, 196 k-points, further k-points of its own for the field's response): 13 s on 4 vCPUs (AMD EPYC).", "pydefect, finite-size charge corrections, 15 runs: 2 to 3 s each on 4 vCPUs, summing to 33 s.", "Its runs, timed or not, include those on the perfect crystal, and any on an element, but not those behind its hull of competing phases."]}}